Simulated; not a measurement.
{"formula": "Ba2Mg3InGe4", "space_group": "P-4m2", "property": "optical response and colour of a metal", "method": {"name": "r²SCAN", "program": "dft", "known_error": "In our tests on 21 metals, its reflectance near 633 nm missed the measured one by 4 percentage points in the median, but by 19 to 28 in copper, TiN and AuAl₂, and in an earlier test by 38 in VN."}, "notes": ["The spectrum is that of independent particles, without local fields or spin–orbit coupling. The free electrons' damping isn't calculated, but taken as 0.1 eV. The transitions between bands are smeared by 0.1 eV, and their lifetimes, which would smooth peaks and dips, are left out.", "A reflectance is a flat surface's at normal incidence, and the colour is that of its mirror reflection in daylight. They and ε are means over polarisations. The film is free-standing and has that mean ε, and the sunlight is AM1.5G. The sphere is far smaller than the wavelength, and a value for a range is a mean over photon energy.", "The lowest plasmon is taken as the first energy at which ε₁ rises through zero with an ε₂ under 2, or under 5 if that zero is sharp. The strongest peak of energy loss can lie far higher. Over 8 eV ε₁ often grazes zero, so the plasmon can be many eV wide, and another zero could have counted. Its energy hasn't been tested against measurement."], "structure": {"cell": {"a": 4.74, "c": 11.203}, "sites": [["Ba", "2g", 0, 0.5, 0.263], ["Mg", "1a", 0, 0, 0], ["Mg", "2g", 0, 0.5, 0.6183], ["In", "1b", 0.5, 0.5, 0], ["Ge", "1c", 0.5, 0.5, 0.5], ["Ge", "1d", 0, 0, 0.5], ["Ge", "2g", 0, 0.5, 0.8615]], "relaxed_in": "r²SCAN", "starting_structure": "a calculated one from the Alexandria database"}, "values": {"unscreened_plasma_energy_of_free_electrons_eV": 4.4, "least_unscreened_plasma_energy_over_polarisations_eV": 0.78, "polarisation_of_plasmon_and_onset": "across c", "lowest_plasmon_eV": 11.72, "interband_onset_eV": null, "reflectance_percent": {"450 nm": 56, "550 nm": 46, "633 nm": 44, "650 nm": 43}, "permittivity_at_633_nm": {"ε1": 12, "ε2": 16}, "interband_ε2": {"0.5 eV": 6.9, "0.75 eV": 8.3, "1 eV": 7.5, "1.25 eV": 8.4, "1.5 eV": 8.3, "2 eV": 16, "3 eV": 18, "5 eV": 6.0}, "colour_CIELAB": {"L*": 74, "a*": -1, "b*": -8, "C*": 9}, "sunlight_absorbed_by_an_opaque_piece_percent": 49, "daylight_through_a_10_nm_film_percent": 23, "width_of_hyperbolic_range_eV": 0.79, "absorption_of_a_small_sphere_in_water_um2_per_um3": {"400 to 700 nm": 10, "700 to 1350 nm": 7.7}, "mean_interband_ε2_from_800_to_2500_nm": 7.9}, "ground_state": {"method": "r²SCAN", "program": "dft", "energy_above_hull_meV_per_atom": 34, "magnetic_order": "none"}, "notes_on_the_results": {"notes": ["The free electrons' plasma energy is 4.40 eV (5.4 across c and 0.8 along c). The plasmon is given for light polarised across c, where the crystal conducts best. That polarisation's ε₁ first rises through zero at 1.39 eV, but with an ε₂ of 8.5 that is too damped to count as a plasmon. The lowest zero that is sharp, or has little loss, is the plasmon at 11.72 eV.", "Up to 8 eV, the mean ε₂ of the transitions between bands has a local peak of 25 at 2.6 eV. For light polarised across c, the ε₂ of the transitions between bands is already over 1 at 0.3 eV, the lowest energy that is looked at, so no onset is given. A clear window, in which it stays under 1 just above the plasmon, is looked for only where the plasmon lies under 5 eV.", "At 633 nm, by axis, ε is 8.9 + 13i across c and 18 + 23i along c. Depending on the polarisation, it reflects 40% across c and 51% along c, a contrast of 11 points.", "Between 0.5 and 5 eV, a small sphere of it in water absorbs with its most prominent peak at 1.32 eV, where its cross-section for each volume is 11 μm² per μm³ and ε is −2.0 + 8.7i for the polarisation that absorbs most. By 5 eV that cross-section has risen further, to 86. The sphere's plasmon needs ε₁ near −3.5 and a small ε₂.", "From 0.3 eV, the lowest energy that is looked at, to 1.09 eV the crystal is hyperbolic: ε₁ is negative for one polarisation and positive for another, and in both larger in size than ε₂. The loss matters least at 0.51 eV, where ε is −93 + 29i across c and 20 + 3.6i along c. Its upper end is set by the negative ε₁, and just beyond it ε is −9.8 + 9.9i across c."]}, "run_times": {"this_property": ["r²SCAN single point with independent-particle optics (10 atoms, 256 k-points, 128-point k-mesh for the optics, 141 bands, k·p interpolation between the k-points): 1.9 min on 4 vCPUs (AMD EPYC)."]}}